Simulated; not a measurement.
{"formula": "PbF2", "space_group": "Fm-3m", "property": "the elastic constants, and the bulk, shear and Young's moduli", "method": {"name": "small strains, starting from the crystal as relaxed in PBE+D3", "program": "our DFT code", "run_in": "PBE+D3", "as_run": ["Our DFT code strained the relaxed crystal, in PBE+D3."], "in_general": "The cell is strained slightly along each independent direction, its atoms are relaxed, and the elastic constants are read from the stresses, in the ground state's own method and magnetic order. The moduli are Hill's means for a dense polycrystal at 0 K. They say how a perfect crystal gives at first, and nothing of when it yields or breaks. Our DFT code, VASP or ABINIT gives the forces and stresses, and our own scripts fit the constants to them. Outside our DFT code they also relax the atoms, and they correct VASP's stress for its cutoff."}, "notes": ["Our DFT code strained the relaxed crystal, in PBE+D3."], "values": {"bulk_modulus_in_GPa": 70, "shear_modulus_in_GPa": 23, "Young's_modulus_in_GPa": 62}, "structure": {"cell": {"a": 5.963}, "sites": [["Pb", "4a", 0, 0, 0], ["F", "8c", 0.25, 0.25, 0.25]], "relaxed_in": "PBE+D3", "starting_structure": "a measured one from the Crystallography Open Database"}, "notes_on_the_results": {"notes": ["Elastic constants in GPa (atoms relaxed under strains of about 1%): C₁₁ = 105, C₁₂ = 52.5, C₄₄ = 20.9.", "A polycrystal, by Hill's mean: bulk modulus 70.1 GPa, shear modulus 22.9 GPa, Young's modulus 62.0 GPa, Poisson's ratio 0.35."]}, "run_times": {"this_calculation": ["Our DFT code, PBE+D3 relaxation in a fixed cell for the elastic constants, 2 runs (3 atoms, 7×7×7 k-mesh, 3 steps): 5 s each on 4 vCPUs (Intel Xeon)."]}}